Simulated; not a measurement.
{"defect": "O in place of C", "passivant": "H", "place": "6.8 Å into the 4H-SiC from interface 1, the Si face, (0001), of 4H-SiC under nitrided SiO₂", "stack": "nitrided SiO₂ on the polar faces of 4H-SiC", "series": ["H beside O on the C site of 4H-SiC in a stack of nitrided SiO₂ on the polar faces of 4H-SiC, by its depth at interface 1, the Si face, (0001), of 4H-SiC under nitrided SiO₂"], "model": "The clean cell has 283 atoms and is 11.1 × 11.1 Å in the plane. It repeats 15 Å of 4H-SiC and 12 Å of amorphous SiO₂, with no vacuum. In the plane the 4H-SiC has r²SCAN's lattice constant (a = 3.078 Å). The film is one small, fully bonded network of about 2.3 g/cm³, which stands in for the glass. It has five N atoms near interface 1, but its band edges and permittivity are taken as the pure oxide's. Interface 1 has six Si–O and five Si–N bonds to the film, with one C adatom on three Si. Interface 2 has three C–Si and three C–O bonds to the film, with eight threefold N atoms in place of C. The cell is one of 48 networks that were annealed by switching bonds under a model of springs, with three H atoms on chosen sorts of site. The learned potential PET-MAD relaxed the lowest, and r²SCAN chose among eight for a low energy, a clean gap, a small field in the channel and a usual density. The cell was aged until 47 anneals and pushes with PET-MAD proposed nothing that r²SCAN put 0.01 eV lower. r²SCAN then relaxed its atoms and its period. A real interface has many local structures, and this is only one.", "method": "Plane-wave PAW DFT in our DFT code, with waves that fade out about a cutoff of 510 eV and end at 561, the one k-point (¼, ¼, ¼) and 0.01 eV of Gaussian smearing. The meta-GGA r²SCAN and the screened hybrid HSE06 each relaxed all the atoms, at a fixed lattice. The learned potential PET-MAD, which knows no charge, relaxed 50 starts of the bare defect and 74 with the passivant, and proposed their forms. Rough neutral single points, and then the relaxed states' orbitals, suggested which charges could be stable with the Fermi level between about -0.2 and 3.4 eV on HSE06's scale below. No charge past ±4 was tried, nor past ±2 in a cell that differs from the clean one only by an O atom or an added H. r²SCAN relaxed the likeliest forms, and any that were built by rule, with the charge +4, +2, +1 or 0 when bare and +3, +2, +1, 0 or −1 with the passivant. In each charge that the bare defect or the passivated one held, it also relaxed any new form among the lowest two that another learned potential found from those forms and 32 or more distortions. For the bare and the passivated defect that search had two rounds, whose starts and forms are counted together, repeats included. The second had more and other distortions, and handed up to twice as many forms to r²SCAN. HSE06 relaxed the lowest of them, and further starts. Each charge's lowest state was then solved again with a free spin and a search for lower electronic states. A charge counts only if it stays at the defect, and its periodic images are removed by this study's own solution of Komsa and Pasquarello's model for layered dielectrics. The single points are only of the charges that HSE06 holds. So small a cell can't show a shallow level. A layer's band edges are calculated apart, in the same functional on a k-mesh, and lined up by the potential at its inner atoms. They are the bulk material's, and lack a thin layer's confinement, though a monolayer's are those of the lone sheet. A crystal's have r²SCAN's shift from spin–orbit coupling, which nothing else has, and a glass's lie in the tails of its bands. No energy has vibrations or temperature.", "known_errors": "Against 10 measured activation energies of H₂'s reaction with dangling bonds and of the H's loss, with zero-point terms, HSE06 was 0.35 eV off on average (16% of their size). That missed our marks, but beat predicting no change between like cases. The others' mean misses were: HISS 0.36 eV (17%), r²SCAN 0.39 eV (18%). At the Si and Ge of a channel, its barriers counted from H₂ in the gas were on average 0.33 eV too low (21%), and its energies to free an H atom 0.48 eV too high (18%). Some of the measured barriers count from H₂ dissolved in the oxide, which could move that first error by 0.1 eV (6%) either way. Those are all in Si, SiGe, SiC or SiO₂, and no other material's, passivant's or step's energy was checked. r²SCAN's anharmonic X–H stretches were on average 2.6% from 12 measured ones, some of them on free surfaces. That failed our check, as it did no better between like cases than predicting no change. Against 10 measured levels of dangling bonds at Si and SiC under SiO₂, HSE06 was 0.58 eV off on average (28% of the gap). That failed our check, as it did no better between like cases than predicting no change. On Si its +1/0 levels were on average 0.31 eV too low (28%), and its 0/−1 levels 0.13 eV too high (12%). On SiC those of a C adatom over a second-layer C, which may not be the measured centre, were 2.01 eV too high (62%). On the hollow site, which was tried afterwards, its +1/0 level was 0.43 eV too low (13%), and its 0/−1 level 0.92 eV too high (28%). Against 46 measured levels of main-group defects in bulk crystals, placed in the middle of such stacks' channels, HSE06 gave a value for 43, and was 0.13 eV off on average (7% of the gap). That missed our marks, but beat predicting no change between like cases. Against 24 measured levels of transition metals placed likewise, HSE06 was 0.18 eV off on average (13% of the gap). That passed our check. Against 9 measured levels in insulators, which are less surely assigned, HSE06 gave a value for 7, and was 0.54 eV off on average (8% of the insulator's calculated gap), mostly too low. That missed our marks, but beat predicting no change between like cases. Against 36 measured valence offsets at insulators, HSE06 was 0.73 eV off on average (36% of their size), mostly too low. That missed our marks, but beat predicting no change between like cases. HSE06's isotropic hyperfine couplings were a median of 22% from 9 measured ones. That missed our marks, but beat predicting no change between like cases. A 4×4 k-mesh moved r²SCAN's formation energies of seven defects by up to 0.03 eV (about 1%) in a stack on Si that is 12 Å wide, and a Si vacancy's by 0.18 eV (about 5%) in one of 11 Å. The search for forms had one round unless the method says two, and it can miss a lower one, above all in a glass. After one round, a harder search put some charge over 0.1 eV lower in r²SCAN in 18 of 70 random defects, by 0.55 eV on average (19% of those formation energies) and up to 1.3. After two, a third round did so in 8 of 50 others, by 0.47 eV on average (23% of those formation energies) and up to 1.0. A state with fewer than two unpaired electrons had our DFT code's light search for lower electronic states, and its standard one lowered none of 180 such states. In 139 defects, VASP's r²SCAN levels on the same structures differed by 0.02 eV on average (0.8% of the first layer's HSE06 gap). In 73 cases drawn at random, a wider search from another seed found a passivated form over 0.1 eV lower in r²SCAN for 21, by up to 3.44 eV (74% of its binding energy). In 69 cases, VASP's r²SCAN binding energy on the same structures differed by 0.03 eV on average (0.5%).", "notes": ["In HSE06's charge +3, +1, 0 and −1 the passivant isn't bonded to O284, as it is in the rest. A level between the two sorts moves the passivant, which may have a barrier.", "The lone interstitial: In HSE06's charge +1 it brings the new bonds Si106–H284 and C121–H284. In HSE06's charge −1 it brings the new bonds Si76–H284, Si81–H284, Si87–H284 and Si116–H284.", "With the passivant: At a level outside the gap of 4H-SiC, one of the two charges would in time give its carrier to those bands. It stays at the defect here, since this thin cell's gap is wider or its own atoms hold it.", "The interstitial H that some binding energies count from isn't at the named place in every charge. In HSE06 its charge −1 lies 7.1 Å into the 4H-SiC."], "conventions": "Edges, levels and orbitals count from each functional's own valence edge of 4H-SiC, where that layer comes nearest to the bare defect, though a lone interstitial inside that layer counts from the edge at its own place. A built-in field makes that edge vary with depth, which moves any energy that changes the charge. A binding energy is what it takes to remove the passivant, and a reaction energy is negative where passivation gives energy off. An energy at an edge or at mid-gap has the Fermi level there in 4H-SiC, and each defect in its lowest held charge. Atoms keep their numbers in the clean stack, added ones follow those, and z runs across the layers. Each near atom is at its periodic image nearest the defect, so a bond may cross the cell's edge. An IAO charge is an atom's charge in our DFT code's intrinsic atomic orbitals.", "band_edges_eV": {"HSE06": {"4H-SiC": {"valence": 0.0, "conduction": 3.13}, "amorphous SiO₂": {"valence": -2.48, "conduction": 4.99}}, "HISS": {"4H-SiC": {"valence": 0.0, "conduction": 3.67}, "amorphous SiO₂": {"valence": -2.86, "conduction": 5.68}}, "TASK": {"4H-SiC": {"valence": 0.0, "conduction": 2.96}, "amorphous SiO₂": {"valence": -2.29, "conduction": 6.2}}, "r²SCAN": {"4H-SiC": {"valence": 0.0, "conduction": 2.6}, "amorphous SiO₂": {"valence": -2.05, "conduction": 4.31}}, "G₀W₀ from HSE06, in the bulk crystal, on HSE06's scale, with no like correction to the defect's levels": {"known_error": "G₀W₀'s edges aren't shown to be better than the hybrids'. It has no vertex terms or vibrations, its gap of Si is 1.41 eV, or 26% over the 1.12 measured at room temperature, and a start from r²SCAN made seven crystals' gaps 6 to 15% narrower.", "4H-SiC": {"valence": -0.68, "conduction": 3.01}}}, "binding_energy_eV": {"against a free H atom": {"with both in charge +2": {"HSE06": -0.66, "HISS": -0.8, "r²SCAN": -0.47}, "with both in charge +1": {"HSE06": 2.19, "HISS": 2.25, "r²SCAN": 2.26}, "with both in charge 0": {"HSE06": 1.57, "HISS": 1.67, "r²SCAN": 1.73}, "at the valence edge": {"r²SCAN": 0.71}, "at mid-gap": {"HSE06": 1.79, "HISS": 1.78, "r²SCAN": 2.01}, "at the conduction edge": {"HSE06": 1.68, "HISS": 1.87, "r²SCAN": 1.73}}, "against interstitial H, as found at one place 4.9 Å into the 4H-SiC": {"at the valence edge, where HSE06 gives that the charge +1": {"r²SCAN": -0.62}, "at mid-gap, where HSE06 gives that the charge +1": {"HSE06": 1.71, "r²SCAN": 1.99}, "at the conduction edge, where HSE06 gives that the charge −1": {"HSE06": 0.46, "r²SCAN": 0.58}}}, "reaction_energy_at_mid-gap_eV": {"exchanging atoms with H₂ molecules": {"HSE06": 0.47, "HISS": 0.48, "r²SCAN": 0.33}}, "effect on the gap of 4H-SiC": {"bare, it has a deep level in the gap; with the passivant, it has a deep level in the gap": ["HSE06", "HISS", "TASK", "r²SCAN"]}, "lowest_held_charges_as_the_Fermi_level_rises_through_that_gap": {"bare": {"HSE06": ["+2", "+1", "0"], "HISS": ["+2", "+1", "0"], "TASK": ["+2", "+1", "0"], "r²SCAN": ["+2", "+1", "0"]}, "passivated": {"HSE06": ["+3", "+1", "0", "−1"], "HISS": ["+3", "+1", "0", "−1"], "TASK": ["+3", "+1", "0", "−1"], "r²SCAN": ["+1", "0"]}}, "charge_transition_levels_eV": {"bare": {"+2/+1": {"HSE06": 1.97, "HISS": 2.3, "TASK": 1.86, "r²SCAN": 1.56}, "+1/0": {"HSE06": 2.24, "HISS": 2.66, "TASK": 2.03, "r²SCAN": 1.88}}, "passivated": {"+3/+2, which are never the lowest together in HSE06": {"HSE06": 1.58, "HISS": 1.94, "TASK": 1.36, "r²SCAN": 1.11}, "+3/+1": {"HSE06": 0.34, "HISS": 0.59, "TASK": 0.04, "r²SCAN": -0.03}, "+2/+1, which are never the lowest together in HSE06": {"HSE06": -0.89, "HISS": -0.75, "TASK": -1.28, "r²SCAN": -1.17}, "+1/0": {"HSE06": 2.87, "HISS": 3.23, "TASK": 2.75, "r²SCAN": 2.42}, "0/−1": {"HSE06": 3.02, "HISS": 3.48, "TASK": 2.86, "r²SCAN": 2.74}}}, "agreement_of_the_functionals": {"spread_of_the_binding_energy_at_mid-gap": "0.23 eV, or 13% of HSE06's binding energy", "all_give_the_reaction_with_the_elements_one_sign": true}, "bare_at_mid-gap_in_HSE06": [{"charge": "+2", "net_spin_moment_mu_B": 0, "atoms": [{"atom": "O284", "bonds_angstrom": {"Si107": 1.949, "Si106": 1.986, "Si116": 2.008, "Si76": 2.048}, "bond_angles_degrees": [108.5, 108.6, 108.7, 110.1, 110.3, 110.7], "iao_charge": -0.73}], "new_bonds_angstrom": {"Si76–O284": 2.05, "Si106–O284": 1.99, "Si107–O284": 1.95, "Si116–O284": 2.01}, "largest_move_of_a_host_atom_angstrom": {"within 5 Å": 0.16, "beyond": 0.05}, "localised_orbitals": [{"eV": 2.21, "spin": "both", "filling": 0.0, "share_on_the_near_atoms": 0.57, "largest_shares": {"Si116": 0.09, "O284": 0.08, "Si106": 0.08, "Si76": 0.07}}], "included_correction_for_periodic_images_eV": 0.3}], "passivated_in_HSE06": [{"charge": "+3", "net_spin_moment_mu_B": 0, "atoms": [{"atom": "O284", "bonds_angstrom": {"Si107": 1.984, "Si76": 2.004, "Si116": 2.006, "Si106": 2.012}, "bond_angles_degrees": [106.2, 108.2, 108.6, 108.9, 110.8, 114.0], "iao_charge": -0.73}, {"atom": "H285", "bonds_angstrom": {"C96": 1.08, "Si81": 1.77}, "bond_angles_degrees": [166.1], "iao_charge": 0.12}, {"atom": "Si81", "bonds_angstrom": {"H285": 1.77, "C66": 1.807, "C69": 1.815, "C67": 1.821}, "bond_angles_degrees": [86.2, 89.2, 94.0, 119.9, 120.0, 120.1], "iao_charge": 1.16, "iao_charge_in_the_clean_stack": 1.06}, {"atom": "C96", "bonds_angstrom": {"H285": 1.08, "Si116": 1.832, "Si109": 1.877, "Si113": 1.904}, "bond_angles_degrees": [96.7, 106.7, 110.2, 111.0, 113.2, 116.9], "iao_charge": -0.93, "iao_charge_in_the_clean_stack": -1.05}], "new_bonds_angstrom": {"Si76–O284": 2.0, "Si81–H285": 1.77, "C96–H285": 1.08, "Si106–O284": 2.01, "Si107–O284": 1.98, "Si116–O284": 2.01}, "broken_bonds_angstrom": {"Si81–C96": 2.83}, "largest_move_of_a_host_atom_angstrom": {"within 5 Å": 0.7, "beyond": 0.1}, "localised_orbitals": [{"eV": 1.93, "spin": "both", "filling": 0.0, "share_on_the_near_atoms": 0.54, "largest_shares": {"O284": 0.09, "Si116": 0.08, "Si106": 0.08, "Si76": 0.07}}], "included_correction_for_periodic_images_eV": 0.58}, {"charge": "+2", "net_spin_moment_mu_B": 1, "atoms": [{"atom": "O284", "bonds_angstrom": {"H285": 1.264, "Si116": 1.899, "Si106": 1.904, "Si107": 1.913}, "bond_angles_degrees": [98.6, 99.3, 99.8, 116.4, 117.8, 118.2], "iao_charge": -0.68}, {"atom": "H285", "bonds_angstrom": {"O284": 1.264, "Si76": 1.587}, "bond_angles_degrees": [176.4], "iao_charge": 0.11}], "new_bonds_angstrom": {"Si76–H285": 1.59, "Si106–O284": 1.9, "Si107–O284": 1.91, "Si116–O284": 1.9, "O284–H285": 1.26}, "largest_move_of_a_host_atom_angstrom": {"within 5 Å": 0.52, "beyond": 0.05}, "hirshfeld_spins": {"Si76": 0.23, "O284": 0.23, "H285": 0.17, "C67": 0.06}, "hyperfine_couplings_MHz": [{"atom": "H285", "isotope": "H-1", "isotropic": 463.6, "principal_values": [435.9, 436.2, 518.8]}, {"atom": "O284", "isotope": "O-17", "isotropic": -177.6, "principal_values": [-258.3, -137.3, -137.2]}, {"atom": "Si76", "isotope": "Si-29", "isotropic": 0.0, "principal_values": [-81.2, 40.5, 40.7]}, {"atom": "C67", "isotope": "C-13", "isotropic": 16.7, "principal_values": [9.8, 10.1, 30.3]}], "localised_orbitals": [{"eV": 1.1, "spin": "down", "filling": 0.0, "share_on_the_near_atoms": 0.78, "largest_shares": {"H285": 0.27, "O284": 0.16, "Si76": 0.12, "C67": 0.05}}], "included_correction_for_periodic_images_eV": 0.29}, {"charge": "+1", "net_spin_moment_mu_B": 0, "atoms": [{"atom": "O284", "bonds_angstrom": {"Si107": 1.739, "Si76": 1.742, "Si106": 2.056}, "bond_angles_degrees": [113.0, 115.8, 126.6], "iao_charge": -0.83}, {"atom": "H285", "bonds_angstrom": {"Si116": 1.52, "Si106": 1.712}, "bond_angles_degrees": [165.7], "iao_charge": -0.2}], "new_bonds_angstrom": {"Si76–O284": 1.74, "Si106–O284": 2.06, "Si106–H285": 1.71, "Si107–O284": 1.74, "Si116–H285": 1.52}, "largest_move_of_a_host_atom_angstrom": {"within 5 Å": 0.31, "beyond": 0.06}, "included_correction_for_periodic_images_eV": 0.07, "near_atoms_angstrom": {"O284": [-0.18, 0.57, -0.44], "H285": [-0.16, -0.98, 0.78], "Si106": [-1.74, -0.35, 0.54], "Si116": [1.32, -1.3, 0.71], "Si107": [0.42, 1.97, 0.41], "Si76": [-0.06, 0.26, -2.15], "C105": [-2.15, -2.04, -0.13], "C121": [-1.7, -0.31, 2.42], "C96": [0.86, -2.9, -0.1], "C67": [-0.45, -1.52, -2.6], "C131": [1.31, 2.55], "Si136": [0.01, 0.14, 3.09], "C94": [2.13, 2.38, -0.15], "C62": [1.67, 0.68, -2.63], "C92": [-0.89, 3.17, -0.15], "C61": [-1.35, 1.44, -2.7], "Si109": [-0.88, -3.3, 0.53], "Si79": [2.12, 2.41, -2.03], "Si77": [-0.89, 3.16, -2.04]}}, {"charge": "0", "net_spin_moment_mu_B": 1, "atoms": [{"atom": "O284", "bonds_angstrom": {"Si76": 1.632, "Si107": 1.633}, "bond_angles_degrees": [143.9]}, {"atom": "H285", "bonds_angstrom": {"Si116": 1.547, "Si106": 1.74}, "bond_angles_degrees": [171.5], "iao_charge": -0.15}, {"atom": "Si106", "bonds_angstrom": {"H285": 1.74, "C105": 1.866, "C121": 1.874, "C99": 1.891}, "bond_angles_degrees": [86.9, 89.5, 110.6, 115.0, 115.3, 136.8], "iao_charge": 0.79, "iao_charge_in_the_clean_stack": 1.05}], "new_bonds_angstrom": {"Si76–O284": 1.63, "Si106–H285": 1.74, "Si107–O284": 1.63, "Si116–H285": 1.55}, "largest_move_of_a_host_atom_angstrom": {"within 5 Å": 0.22, "beyond": 0.05}, "hirshfeld_spins": {"Si106": 0.29, "Si116": 0.12, "O284": 0.06}, "hyperfine_couplings_MHz": [{"atom": "Si106", "isotope": "Si-29", "isotropic": -424.0, "principal_values": [-528.9, -372.8, -370.5]}, {"atom": "Si116", "isotope": "Si-29", "isotropic": -228.8, "principal_values": [-276.1, -205.3, -205.0]}, {"atom": "H285", "isotope": "H-1", "isotropic": -60.0, "principal_values": [-79.3, -78.4, -22.3]}, {"atom": "O284", "isotope": "O-17", "isotropic": -19.8, "principal_values": [-37.8, -11.6, -10.2]}], "localised_orbitals": [{"eV": 2.59, "spin": "up", "filling": 1.0, "share_on_the_near_atoms": 0.64, "largest_shares": {"Si106": 0.24, "H285": 0.1, "Si116": 0.09, "O284": 0.06}}], "included_correction_for_periodic_images_eV": 0.0}, {"charge": "−1", "net_spin_moment_mu_B": 0, "atoms": [{"atom": "O284", "bonds_angstrom": {"Si106": 1.621, "Si116": 1.682}, "bond_angles_degrees": [148.4]}, {"atom": "H285", "bonds_angstrom": {"Si76": 1.64, "Si116": 1.685}, "bond_angles_degrees": [131.6], "iao_charge": -0.28}], "new_bonds_angstrom": {"Si76–H285": 1.64, "Si106–O284": 1.62, "Si116–O284": 1.68, "Si116–H285": 1.68}, "largest_move_of_a_host_atom_angstrom": {"within 5 Å": 0.26, "beyond": 0.07}, "localised_orbitals": [{"eV": 1.36, "spin": "both", "filling": 1.0, "share_on_the_near_atoms": 0.62, "largest_shares": {"Si107": 0.21, "Si76": 0.15, "O284": 0.08, "C61": 0.08}}], "included_correction_for_periodic_images_eV": 0.07}], "hydrogen's_vibrations_in_r²SCAN": {"charge": "+1", "harmonic_modes_of_its_H_with_all_other_atoms_held_per_cm": [979, 1153, 1942], "their_zero_point_energy_eV": {"H": 0.253, "D": 0.179}}, "higher_forms_with_the_passivant": {"charge +3": {"r²SCAN": [{"eV_higher": 0.57, "net_spin_moment_mu_B": 0, "new_bonds_angstrom": {"C31–Si76": 2.11, "Si106–O284": 1.99, "Si107–O284": 2.06, "Si116–O284": 1.99, "O284–H285": 0.98}}]}, "charge +2": {"HSE06": [{"eV_higher": 0.07, "net_spin_moment_mu_B": 1, "new_bonds_angstrom": {"Si76–O284": 1.81, "Si81–H285": 1.71, "C96–H285": 1.1, "Si106–O284": 1.85, "Si107–O284": 1.84}, "broken_bonds_angstrom": {"Si81–C96": 2.49}}], "r²SCAN": [{"eV_higher": 0.16, "net_spin_moment_mu_B": 1, "new_bonds_angstrom": {"Si76–O284": 1.81, "Si81–H285": 1.7, "C96–H285": 1.1, "Si106–O284": 1.86, "Si107–O284": 1.85}, "broken_bonds_angstrom": {"Si81–C96": 2.63}}, {"eV_higher": 0.22, "net_spin_moment_mu_B": 1, "new_bonds_angstrom": {"Si76–O284": 1.86, "C105–H285": 1.12, "Si106–O284": 1.82, "Si107–O284": 1.84, "Si109–H285": 1.77}}, {"eV_higher": 0.31, "net_spin_moment_mu_B": 1, "new_bonds_angstrom": {"Si76–O284": 1.87, "C96–H285": 1.12, "Si107–O284": 1.83, "Si109–H285": 1.72, "Si116–O284": 1.83}}]}, "charge +1": {"HSE06": [{"eV_higher": 0.11, "net_spin_moment_mu_B": 0, "new_bonds_angstrom": {"Si76–O284": 1.77, "Si106–O284": 1.77, "Si107–O284": 1.93, "Si107–H285": 1.77, "Si116–H285": 1.48}}], "r²SCAN": [{"eV_higher": 0.08, "net_spin_moment_mu_B": 0, "new_bonds_angstrom": {"Si76–H285": 1.61, "Si106–O284": 1.69, "Si107–H285": 1.59, "Si116–O284": 1.69}}, {"eV_higher": 0.13, "net_spin_moment_mu_B": 0, "new_bonds_angstrom": {"Si76–O284": 1.76, "Si106–O284": 1.76, "Si107–O284": 1.97, "Si107–H285": 1.74, "Si116–H285": 1.49}}, {"eV_higher": 0.3, "net_spin_moment_mu_B": 0, "new_bonds_angstrom": {"Si76–H285": 1.6, "Si106–H285": 1.63, "Si107–O284": 1.7, "Si116–O284": 1.7}}, {"eV_higher": 1.63, "net_spin_moment_mu_B": 0, "new_bonds_angstrom": {"Si76–O284": 1.8, "C96–H285": 1.09, "Si106–O284": 1.78, "Si107–Si116": 2.32, "Si116–O284": 1.86}, "broken_bonds_angstrom": {"C96–Si116": 2.9}}]}, "charge 0": {"r²SCAN": [{"eV_higher": 0.16, "net_spin_moment_mu_B": 1, "new_bonds_angstrom": {"Si76–H285": 1.69, "Si106–O284": 1.65, "Si107–H285": 1.54, "Si116–O284": 1.64}}, {"eV_higher": 0.36, "net_spin_moment_mu_B": 1, "new_bonds_angstrom": {"Si76–O284": 2.0, "Si76–H285": 1.58, "Si106–H285": 1.68, "Si107–O284": 1.73, "Si116–O284": 1.74}}, {"eV_higher": 0.54, "net_spin_moment_mu_B": 1, "new_bonds_angstrom": {"Si76–H285": 1.65, "Si106–O284": 1.73, "Si107–O284": 1.8, "Si116–O284": 1.94, "Si116–H285": 1.63}}, {"eV_higher": 1.07, "net_spin_moment_mu_B": 1, "new_bonds_angstrom": {"Si76–O284": 1.84, "Si81–H285": 1.8, "Si90–H285": 1.82, "Si107–O284": 1.82, "Si109–H285": 1.81, "Si116–O284": 1.86}}]}, "charge −1": {"r²SCAN": [{"eV_higher": 0.07, "net_spin_moment_mu_B": 0, "new_bonds_angstrom": {"Si76–O284": 1.68, "Si76–H285": 1.69, "Si107–O284": 1.62, "Si116–H285": 1.65}}, {"eV_higher": 0.37, "net_spin_moment_mu_B": 0, "new_bonds_angstrom": {"Si76–O284": 1.62, "Si106–H285": 1.77, "Si107–O284": 1.62, "Si116–H285": 1.54}}]}}, "run_times": ["r²SCAN relaxation in our DFT code, 20 runs (283 to 284 atoms): 42 to 168 s each on 16 vCPUs (AMD EPYC).", "search of the defect's forms with the learned potential PET-MAD, 7 runs (283 to 284 atoms): 439 to 1,206 s each on 16 vCPUs (AMD EPYC).", "r²SCAN single point with a search for lower states in our DFT code, 4 runs (283 to 284 atoms): 96 to 129 s each on 16 vCPUs (AMD EPYC).", "r²SCAN rough single points on the proposed forms in our DFT code, 20 runs (283 to 284 atoms): 34 to 241 s each on 16 vCPUs (AMD EPYC, AMD EPYC 9755, Intel Xeon, Intel Xeon 6975P-C, Intel Xeon Platinum 8259CL).", "r²SCAN relaxation in our DFT code, 63 runs (283 to 284 atoms): 10 to 43 s each on one H100.", "relaxations with a learned potential, and not DFT, 27 runs (283 to 284 atoms): 7 to 34 s each on one shared H100.", "r²SCAN single point with a search for lower states in our DFT code, 9 runs (283 to 284 atoms): 11 to 20 s each on one H100.", "HSE06 relaxation in our DFT code, 6 runs (283 to 284 atoms): 188 to 584 s each on 16 vCPUs (AMD EPYC).", "HSE06 single point with a search for lower states in our DFT code, 10 runs (283 to 284 atoms): 31 to 43 s each on one H100.", "HSE06 relaxation in our DFT code, 12 runs (283 to 284 atoms): 14 to 42 s each on one H100.", "HISS single point with a search for lower states in our DFT code, 8 runs (283 to 284 atoms): 46 to 80 s each on one H100.", "HISS single point with a search for lower states in our DFT code (283 atoms): 56 s on one H200.", "TASK single point with a search for lower states in our DFT code, 8 runs (283 to 284 atoms): 11 to 30 s each on one H100.", "TASK single point with a search for lower states in our DFT code (283 atoms): 86 s on 16 vCPUs (AMD EPYC).", "r²SCAN displacements of hydrogen in our DFT code (284 atoms): 238 s on 16 vCPUs (AMD EPYC 9755).", "HSE06 relaxation in our DFT code (284 atoms): 21 s on one H200.", "HSE06 single point with a search for lower states in our DFT code, 2 runs (284 atoms): 29 to 39 s each on one H200."]}